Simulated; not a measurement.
{"material": "GaAs₀.₄₃₇₅P₀.₅₆₂₅/Ge on Ge(110)", "family": "junctions between semiconductors of different families", "design": {"substrate": "Ge", "face": "110", "first": "GaAs0.4375P0.5625", "second": "Ge"}, "junction": "GaAs₀.₄₃₇₅P₀.₅₆₂₅/Ge on Ge(110)", "substrate": "Ge", "face": "110", "method": "VASP. Each layer is strained to the substrate's lattice and relaxed in r²SCAN+rVV10. Its band edges are HSE06's, plus the shift that spin–orbit coupling gives the valence edge in r²SCAN. A superlattice of the two, relaxed in r²SCAN, lines them up. An alloy's conduction edge is the centre of its lowest unfolded valley. Its valence edge comes from the centre of its cell's three top levels, split again by the standard three-band formula, with its parents' calculated splitting under this strain and the cell's own strength of spin–orbit coupling.", "check_against_measurements": {"summary": "Against 14 measured junctions between families, the barrier for holes missed by 0.38 eV on average and by up to 0.75. Ten have germanium or its tin alloy as one side, six of them from one laboratory, and all ten steps came out too large in size. Only two join a III–V to a II–VI, and both came out about 0.2 eV too small. The other two, with silicon and copper chloride, came out 0.6 eV too small, and silicon-rich layers were left out of these rules after that was seen. Ten were measured on (001), where the offset depends on the interface's make-up, and all were calculated on (110). Barriers for electrons missed by 0.34 on average, their changes were no better than predicting none, and the gaps weren't scored.", "properties": {"barrier for holes": {"bar": "missed, with values 0.38 eV off on average against a bar of 0.34, though its error in a change is 0.17 where predicting no change has 0.49", "least_change_taken_as_resolved": "0.65 eV"}}, "failed": {"barrier for electrons": "an error in a change of 0.34 eV, against a bar of 0.17 and 0.33 for predicting no change"}}, "limits": "The atoms are at rest and the interfaces abrupt. Each layer is taken as coherent and uniform, whether or not it could be grown so. This method's gaps are mostly too small, by up to about 0.3 eV in cubic III–V compounds, 0.5 in cubic II–VI ones and 0.9 in ZnO, so it can close a narrow gap that is really open. Real interfaces between families mix and dope each other, which is left out. Against the centre of the top levels in cells of 256 atoms, in r²SCAN without spin–orbit coupling, an alloy's valence edge was mostly within 0.04 eV, but up to 0.12 too low in alloys of very unlike anions, whose highest, partly localised level lay up to 0.18 above it. The small cell also mixes the valleys, so the conduction edge can lie 0.3 eV above the cell's lowest level, and is then uncertain by about 0.1.", "definition": "A barrier is the step in energy that a carrier meets in passing from the first layer into the second, as the mean of the superlattice's two interfaces. For electrons it is the second layer's conduction edge less the first's, and for holes the first layer's valence edge less the second's.", "barriers_eV": {"HSE06": {"electrons": -0.202, "holes": -0.683}, "HSE06 with spin–orbit coupling": {"electrons": -0.202, "holes": -0.752}}, "alignment_as_calculated": "of type I, with both carriers in the second layer, though its smaller barrier is near enough to zero for the method's error to change the type", "first_layer": {"material": "GaAs0.4375P0.5625", "cell": "one special quasirandom structure of 32 atoms", "unstrained_a_by_Vegards_law_A": 5.53, "mean_strain_in_plane_percent": 2.17, "strain_along_growth_axis_percent": -1.06, "mean_tensile_stress_in_plane_GPa": 3.8, "mean_bond_lengths_A": {"Ga–As": 2.46, "Ga–P": 2.392}, "band_gap_eV": {"HSE06": 1.697, "HSE06 with spin–orbit coupling": 1.67}, "HSE06_valleys_above_conduction_edge_eV": {"Γ": [0.0], "L": [0.02, 0.02, 0.32, 0.32], "X": [0.31, 0.31, 0.24], "Δ": [0.27, 0.27, 0.29]}, "splitting_of_top_two_valence_bands_from_its_parents_under_this_strain_eV": 0.192, "small_cells_own_highest_level_above_the_valence_edge_eV": 0.006, "structure_before_relaxing": {"cell_A": [[7.99, 0.0, 0.0], [0.0, 11.3, 0.0], [0.0, 0.0, 7.721]], "symbols": ["Ga", "As", "Ga", "As", "Ga", "P", "Ga", "P", "Ga", "As", "Ga", "As", "Ga", "P", "Ga", "As", "Ga", "P", "Ga", "P", "Ga", "P", "Ga", "P", "Ga", "As", "Ga", "As", "Ga", "P", "Ga", "P"], "positions_A": [[0.0, 0.0, 0.965], [0.0, 1.412, 2.895], [1.998, 2.825, 2.895], [1.998, 4.238, 0.965], [0.0, 0.0, 4.825], [0.0, 1.412, 6.755], [1.998, 2.825, 6.755], [1.998, 4.238, 4.825], [0.0, 5.65, 0.965], [0.0, 7.062, 2.895], [1.998, 8.475, 2.895], [1.998, 9.888, 0.965], [0.0, 5.65, 4.825], [0.0, 7.062, 6.755], [1.998, 8.475, 6.755], [1.998, 9.888, 4.825], [3.995, 0.0, 0.965], [3.995, 1.412, 2.895], [5.993, 2.825, 2.895], [5.993, 4.238, 0.965], [3.995, 0.0, 4.825], [3.995, 1.412, 6.755], [5.993, 2.825, 6.755], [5.993, 4.238, 4.825], [3.995, 5.65, 0.965], [3.995, 7.062, 2.895], [5.993, 8.475, 2.895], [5.993, 9.888, 0.965], [3.995, 5.65, 4.825], [3.995, 7.062, 6.755], [5.993, 8.475, 6.755], [5.993, 9.888, 4.825]]}, "structure_after_relaxing": {"cell_A": [[7.99, 0.0, 0.0], [0.0, 11.3, 0.0], [0.0, 0.0, 7.738]], "symbols": ["Ga", "As", "Ga", "As", "Ga", "P", "Ga", "P", "Ga", "As", "Ga", "As", "Ga", "P", "Ga", "As", "Ga", "P", "Ga", "P", "Ga", "P", "Ga", "P", "Ga", "As", "Ga", "As", "Ga", "P", "Ga", "P"], "positions_A": [[-0.001, 0.036, 0.916], [-0.013, 1.449, 2.916], [2.044, 2.826, 2.953], [2.004, 4.239, 0.948], [-0.053, -0.011, 4.885], [-0.014, 1.445, 6.754], [1.999, 2.771, 6.722], [2.006, 4.234, 4.86], [-0.054, 5.627, 0.922], [-0.016, 7.05, 2.915], [1.997, 8.463, 2.902], [2.006, 9.911, 0.943], [-0.002, 5.58, 4.879], [-0.015, 7.046, 6.754], [2.004, 8.38, 6.767], [2.004, 9.911, 4.858], [3.998, 0.077, 0.96], [4.011, 1.448, 2.918], [5.95, 2.871, 2.904], [5.985, 4.234, 0.945], [4.047, 0.028, 4.846], [4.009, 1.447, 6.756], [5.991, 2.815, 6.767], [5.985, 4.235, 4.857], [4.048, 5.636, 0.914], [4.011, 7.05, 2.915], [5.993, 8.512, 2.953], [5.985, 9.912, 0.946], [3.997, 5.59, 4.888], [4.01, 7.048, 6.754], [5.985, 8.429, 6.722], [5.985, 9.909, 4.861]]}}, "second_layer": {"material": "Ge", "cell": "four atoms", "unstrained_a_by_Vegards_law_A": 5.65, "mean_strain_in_plane_percent": 0.0, "strain_along_growth_axis_percent": -0.0, "mean_tensile_stress_in_plane_GPa": -0.1, "mean_bond_lengths_A": {"Ge–Ge": 2.447}, "band_gap_eV": {"HSE06": 0.812, "HSE06 with spin–orbit coupling": 0.716}, "HSE06_valleys_above_conduction_edge_eV": {"L": [-0.0, -0.0, 0.0, 0.0], "Γ": [0.09], "Δ": [0.24, 0.24, 0.24], "X": [0.44, 0.44, 0.44]}, "r2SCAN_splitting_of_top_two_valence_bands_eV": 0.0, "structure_before_relaxing": {"cell_A": [[3.995, 0.0, 0.0], [0.0, 5.65, 0.0], [0.0, 0.0, 3.995]], "symbols": ["Ge", "Ge", "Ge", "Ge"], "positions_A": [[0.0, 0.0, 0.999], [0.0, 1.412, 2.996], [1.998, 2.825, 2.996], [1.998, 4.238, 0.999]]}, "structure_after_relaxing": {"cell_A": [[3.995, 0.0, 0.0], [0.0, 5.65, 0.0], [0.0, 0.0, 3.995]], "symbols": ["Ge", "Ge", "Ge", "Ge"], "positions_A": [[0.0, 0.0, 0.999], [0.0, 1.412, 2.996], [1.998, 2.825, 2.996], [1.998, 4.238, 0.999]]}}, "superlattice_before_relaxing": {"cell_A": [[7.99, 0.0, 0.0], [0.0, 11.3, 0.0], [0.0, 0.0, 31.456]], "symbols": ["Ga", "As", "Ga", "As", "Ga", "P", "Ga", "P", "Ga", "As", "Ga", "As", "Ga", "P", "Ga", "As", "Ga", "P", "Ga", "P", "Ga", "P", "Ga", "P", "Ga", "As", "Ga", "As", "Ga", "P", "Ga", "P", "Ga", "As", "Ga", "As", "Ga", "P", "Ga", "P", "Ga", "As", "Ga", "As", "Ga", "P", "Ga", "As", "Ga", "P", "Ga", "P", "Ga", "P", "Ga", "P", "Ga", "As", "Ga", "As", "Ga", "P", "Ga", "P", "Ge", "Ge", "Ge", "Ge", "Ge", "Ge", "Ge", "Ge", "Ge", "Ge", "Ge", "Ge", "Ge", "Ge", "Ge", "Ge", "Ge", "Ge", "Ge", "Ge", "Ge", "Ge", "Ge", "Ge", "Ge", "Ge", "Ge", "Ge", "Ge", "Ge", "Ge", "Ge", "Ge", "Ge", "Ge", "Ge", "Ge", "Ge", "Ge", "Ge", "Ge", "Ge", "Ge", "Ge", "Ge", "Ge", "Ge", "Ge", "Ge", "Ge", "Ge", "Ge", "Ge", "Ge", "Ge", "Ge", "Ge", "Ge", "Ge", "Ge", "Ge", "Ge", "Ge", "Ge"], "positions_A": [[7.989, 0.036, 0.916], [7.978, 1.449, 2.916], [2.044, 2.826, 2.953], [2.004, 4.239, 0.948], [7.937, 11.289, 4.885], [7.976, 1.445, 6.754], [1.999, 2.771, 6.722], [2.006, 4.234, 4.86], [7.936, 5.627, 0.922], [7.974, 7.05, 2.915], [1.997, 8.463, 2.902], [2.006, 9.911, 0.943], [7.988, 5.58, 4.879], [7.975, 7.046, 6.754], [2.004, 8.38, 6.767], [2.004, 9.911, 4.858], [3.998, 0.077, 0.96], [4.011, 1.448, 2.918], [5.95, 2.871, 2.904], [5.985, 4.234, 0.945], [4.047, 0.028, 4.846], [4.009, 1.447, 6.756], [5.991, 2.815, 6.767], [5.985, 4.235, 4.857], [4.048, 5.636, 0.914], [4.011, 7.05, 2.915], [5.993, 8.512, 2.953], [5.985, 9.912, 0.946], [3.997, 5.59, 4.888], [4.01, 7.048, 6.754], [5.985, 8.429, 6.722], [5.985, 9.909, 4.861], [7.989, 0.036, 8.654], [7.978, 1.449, 10.653], [2.044, 2.826, 10.69], [2.004, 4.239, 8.685], [7.937, 11.289, 12.623], [7.976, 1.445, 14.492], [1.999, 2.771, 14.46], [2.006, 4.234, 12.597], [7.936, 5.627, 8.659], [7.974, 7.05, 10.653], [1.997, 8.463, 10.64], [2.006, 9.911, 8.68], [7.988, 5.58, 12.617], [7.975, 7.046, 14.492], [2.004, 8.38, 14.504], [2.004, 9.911, 12.596], [3.998, 0.077, 8.697], [4.011, 1.448, 10.655], [5.95, 2.871, 10.641], [5.985, 4.234, 8.682], [4.047, 0.028, 12.584], [4.009, 1.447, 14.494], [5.991, 2.815, 14.504], [5.985, 4.235, 12.595], [4.048, 5.636, 8.652], [4.011, 7.05, 10.653], [5.993, 8.512, 10.691], [5.985, 9.912, 8.684], [3.997, 5.59, 12.625], [4.01, 7.048, 14.492], [5.985, 8.429, 14.459], [5.985, 9.909, 12.598], [7.99, 0.0, 16.474], [7.99, 1.412, 18.471], [1.998, 2.825, 18.471], [1.998, 4.238, 16.474], [7.99, 0.0, 20.469], [7.99, 1.412, 22.467], [1.998, 2.825, 22.467], [1.998, 4.238, 20.469], [7.99, 0.0, 24.464], [7.99, 1.412, 26.462], [1.998, 2.825, 26.462], [1.998, 4.238, 24.464], [7.99, 0.0, 28.459], [7.99, 1.412, 30.457], [1.998, 2.825, 30.457], [1.998, 4.238, 28.459], [7.99, 5.65, 16.474], [7.99, 7.062, 18.471], [1.998, 8.475, 18.471], [1.998, 9.888, 16.474], [7.99, 5.65, 20.469], [7.99, 7.062, 22.467], [1.998, 8.475, 22.467], [1.998, 9.888, 20.469], [7.99, 5.65, 24.464], [7.99, 7.062, 26.462], [1.998, 8.475, 26.462], [1.998, 9.888, 24.464], [7.99, 5.65, 28.459], [7.99, 7.062, 30.457], [1.998, 8.475, 30.457], [1.998, 9.888, 28.459], [3.995, 0.0, 16.474], [3.995, 1.412, 18.471], [5.993, 2.825, 18.471], [5.993, 4.238, 16.474], [3.995, 0.0, 20.469], [3.995, 1.412, 22.467], [5.993, 2.825, 22.467], [5.993, 4.238, 20.469], [3.995, 0.0, 24.464], [3.995, 1.412, 26.462], [5.993, 2.825, 26.462], [5.993, 4.238, 24.464], [3.995, 0.0, 28.459], [3.995, 1.412, 30.457], [5.993, 2.825, 30.457], [5.993, 4.238, 28.459], [3.995, 5.65, 16.474], [3.995, 7.062, 18.471], [5.993, 8.475, 18.471], [5.993, 9.888, 16.474], [3.995, 5.65, 20.469], [3.995, 7.062, 22.467], [5.993, 8.475, 22.467], [5.993, 9.888, 20.469], [3.995, 5.65, 24.464], [3.995, 7.062, 26.462], [5.993, 8.475, 26.462], [5.993, 9.888, 24.464], [3.995, 5.65, 28.459], [3.995, 7.062, 30.457], [5.993, 8.475, 30.457], [5.993, 9.888, 28.459]]}, "superlattice_after_relaxing": {"cell_A": [[7.99, 0.0, 0.0], [0.0, 11.3, 0.0], [0.0, 0.0, 31.456]], "symbols": ["Ga", "As", "Ga", "As", "Ga", "P", "Ga", "P", "Ga", "As", "Ga", "As", "Ga", "P", "Ga", "As", "Ga", "P", "Ga", "P", "Ga", "P", "Ga", "P", "Ga", "As", "Ga", "As", "Ga", "P", "Ga", "P", "Ga", "As", "Ga", "As", "Ga", "P", "Ga", "P", "Ga", "As", "Ga", "As", "Ga", "P", "Ga", "As", "Ga", "P", "Ga", "P", "Ga", "P", "Ga", "P", "Ga", "As", "Ga", "As", "Ga", "P", "Ga", "P", "Ge", "Ge", "Ge", "Ge", "Ge", "Ge", "Ge", "Ge", "Ge", "Ge", "Ge", "Ge", "Ge", "Ge", "Ge", "Ge", "Ge", "Ge", "Ge", "Ge", "Ge", "Ge", "Ge", "Ge", "Ge", "Ge", "Ge", "Ge", "Ge", "Ge", "Ge", "Ge", "Ge", "Ge", "Ge", "Ge", "Ge", "Ge", "Ge", "Ge", "Ge", "Ge", "Ge", "Ge", "Ge", "Ge", "Ge", "Ge", "Ge", "Ge", "Ge", "Ge", "Ge", "Ge", "Ge", "Ge", "Ge", "Ge", "Ge", "Ge", "Ge", "Ge", "Ge", "Ge"], "positions_A": [[7.99, -0.011, 0.941], [7.975, 1.365, 2.959], [2.045, 2.728, 2.977], [2.006, 4.196, 0.999], [7.937, 11.207, 4.919], [7.977, 1.364, 6.785], [1.999, 2.691, 6.741], [2.005, 4.153, 4.875], [7.933, 5.576, 0.938], [7.973, 6.96, 2.956], [1.998, 8.36, 2.914], [2.007, 9.866, 0.987], [7.988, 5.498, 4.914], [7.975, 6.966, 6.784], [2.003, 8.301, 6.776], [2.004, 9.829, 4.862], [3.996, 0.035, 1.0], [4.013, 1.363, 2.974], [5.948, 2.779, 2.927], [5.983, 4.18, 0.984], [4.047, -0.055, 4.886], [4.008, 1.368, 6.787], [5.991, 2.734, 6.779], [5.985, 4.156, 4.872], [4.052, 5.591, 0.926], [4.012, 6.96, 2.955], [5.992, 8.414, 2.978], [5.984, 9.87, 1.002], [3.997, 5.507, 4.922], [4.009, 6.969, 6.785], [5.986, 8.347, 6.741], [5.985, 9.827, 4.878], [7.99, -0.044, 8.683], [7.977, 1.372, 10.681], [2.045, 2.745, 10.699], [2.004, 4.161, 8.699], [7.941, 11.197, 12.641], [7.983, 1.372, 14.501], [1.998, 2.732, 14.506], [2.006, 4.146, 12.603], [7.937, 5.548, 8.686], [7.974, 6.971, 10.681], [1.998, 8.38, 10.649], [2.006, 9.83, 8.69], [7.989, 5.486, 12.637], [7.983, 6.994, 14.487], [2.0, 8.343, 14.543], [2.006, 9.827, 12.597], [3.997, -0.005, 8.719], [4.012, 1.37, 10.671], [5.949, 2.791, 10.639], [5.985, 4.157, 8.687], [4.044, -0.062, 12.59], [4.002, 1.376, 14.485], [5.992, 2.744, 14.504], [5.985, 4.145, 12.585], [4.048, 5.556, 8.68], [4.011, 6.969, 10.684], [5.992, 8.431, 10.701], [5.985, 9.832, 8.697], [3.997, 5.497, 12.653], [4.002, 6.996, 14.503], [5.989, 8.384, 14.501], [5.984, 9.825, 12.603], [7.99, 0.041, 16.452], [7.992, 1.503, 18.43], [1.997, 2.925, 18.453], [1.996, 4.263, 16.411], [7.991, 0.086, 20.434], [7.99, 1.498, 22.435], [1.997, 2.911, 22.453], [1.998, 4.321, 20.456], [7.99, 0.087, 24.434], [7.991, 1.495, 26.432], [1.997, 2.911, 26.454], [1.998, 4.321, 24.452], [7.988, 0.099, 28.435], [7.986, 1.459, 30.462], [1.998, 2.859, 30.404], [1.996, 4.337, 28.448], [7.988, 5.693, 16.459], [7.991, 7.16, 18.432], [1.998, 8.581, 18.467], [1.996, 9.905, 16.418], [7.99, 5.735, 20.431], [7.99, 7.145, 22.435], [1.998, 8.558, 22.459], [1.998, 9.973, 20.467], [7.99, 5.734, 24.436], [7.991, 7.151, 26.429], [1.998, 8.566, 26.452], [1.998, 9.974, 24.453], [7.99, 5.754, 28.43], [7.982, 7.086, 30.474], [2.001, 8.496, 30.412], [1.996, 9.979, 28.457], [3.995, 0.038, 16.437], [3.993, 1.502, 18.42], [5.993, 2.92, 18.455], [5.994, 4.264, 16.417], [3.995, 0.087, 20.43], [3.995, 1.498, 22.436], [5.993, 2.912, 22.459], [5.992, 4.32, 20.458], [3.995, 0.088, 24.439], [3.994, 1.495, 26.444], [5.993, 2.908, 26.469], [5.992, 4.319, 24.463], [3.998, 0.096, 28.45], [3.999, 1.46, 30.481], [5.991, 2.887, 30.452], [5.994, 4.339, 28.466], [3.998, 5.688, 16.465], [3.994, 7.159, 18.435], [5.992, 8.577, 18.455], [5.995, 9.91, 16.409], [3.995, 5.735, 20.432], [3.996, 7.145, 22.435], [5.992, 8.56, 22.453], [5.992, 9.973, 20.458], [3.995, 5.735, 24.435], [3.995, 7.151, 26.427], [5.992, 8.563, 26.45], [5.992, 9.973, 24.451], [3.995, 5.749, 28.424], [4.004, 7.087, 30.459], [5.99, 8.512, 30.41], [5.994, 9.982, 28.45]]}, "run_times": ["r²SCAN+rVV10 relaxation of a strained layer in VASP, 2 runs (4 to 32 atoms): 65 to 1,295 s each on 16 vCPUs (AMD EPYC, Intel Xeon).", "r²SCAN and HSE06 levels of a strained layer in VASP, 2 runs (4 to 32 atoms): 246 to 1,464 s each on 16 vCPUs (AMD EPYC, Intel Xeon).", "r²SCAN levels of a strained layer, without and with spin–orbit coupling, in VASP, 2 runs (4 to 32 atoms): 62 to 676 s each on 16 vCPUs (Intel Xeon).", "r²SCAN relaxation of the superlattice in VASP (128 atoms): 1,930 s on 60 vCPUs (AMD EPYC)."]}